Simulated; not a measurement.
{"formula": "PdRhO2", "space_group": "R-3m", "property": "phonon spectrum", "method": {"name": "harmonic phonons by finite displacements in r²SCAN", "program": "The DFT code for the forces and phonopy 4.13 for the interpolation, with our own scripts for the force constants and sums", "known_error": "In our tests on crystals that r²SCAN makes metals without moments, the entropy at 298 K was typically 2% from the measured one and at worst 13% too low (13 crystals), the highest optical frequency at Γ, without any longitudinal shift, typically 4% and at worst 14% (14), and the zone's boundary wasn't tested."}, "notes": ["The force constants are from frozen waves at 8 distinct wavevectors, on a superlattice that is at least 12 Å across.", "The electrons are smeared by 0.15 eV, which weakens any anomaly that comes from the Fermi surface.", "The sums over the modes are given whether or not the crystal survives to each temperature, and leave out anharmonicity, thermal expansion and the electrons' part.", "The k-points can move a metal's low modes far: in our tests a denser mesh raised one by half in one metal, and made a large imaginary one real in another.", "An instability that the Fermi surface causes between the calculated wavevectors could be missed, as could a weak one to a uniform strain.", "The Debye temperature is that of a Debye spectrum with the same mean frequency, and can lie far from the usual one, which rests on the sound waves.", "The dispersion's lines are in the reciprocal axes of the conventional cell, and run from Γ up to the wave that doubles the primitive cell. A point with * is interpolated, which is least sure for the lowest branches, and can make a real mode imaginary.", "Wavevectors q are in the reciprocal axes of the conventional cell."], "caution": "Some of these results are doubtful; see the notes after them.", "structure": {"cell": {"a": 3.036, "c": 18.087}, "sites": [["Pd", "3a", 0, 0, 0], ["Rh", "3b", 0, 0, 0.5], ["O", "6c", 0, 0, 0.1104]], "relaxed_in": "r²SCAN", "starting_structure": "a calculated one from the Materials Cloud three-dimensional crystals database, as copied in the data set Massive Atomic Diversity"}, "values": {"has_imaginary_modes": false, "highest_frequency_cm-1": 677, "optical_frequencies_at_gamma_cm-1": [143, 143, 259, 511, 511, 619, 619, 646, 677], "frequencies_at_zone_boundary_cm-1": {"q = (0, 0, 3/2)": [53, 53, 110, 110, 186, 192, 543, 543, 582, 582, 655, 673], "q = (0, 1/2, 1)": [99, 106, 180, 230, 246, 352, 506, 535, 549, 598, 601, 677], "q = (1/2, 0, 1/2)": [112, 124, 184, 221, 223, 349, 500, 542, 551, 570, 616, 663]}, "dispersion_cm-1": {"(ζ, 0, 0)": {"ζ = 0": [0, 0, 0, 143, 143, 259, 511, 511, 619, 619, 646, 677], "ζ = 3/8*": [102, 116, 149, 208, 240, 315, 495, 533, 572, 593, 621, 664], "ζ = 3/4": [94, 108, 143, 155, 206, 254, 528, 540, 567, 591, 646, 659], "ζ = 9/8*": [61, 84, 123, 131, 153, 231, 528, 540, 586, 596, 653, 667], "ζ = 3/2": [99, 106, 180, 230, 246, 352, 506, 535, 549, 598, 601, 677]}, "(ζ, ζ, 0)": {"ζ = 0": [0, 0, 0, 143, 143, 259, 511, 511, 619, 619, 646, 677], "ζ = 1/6*": [72, 114, 114, 186, 244, 259, 492, 542, 582, 608, 642, 653], "ζ = 1/4": [87, 120, 164, 230, 252, 318, 469, 555, 564, 592, 629, 644], "ζ = 1/3*": [90, 111, 185, 231, 301, 303, 467, 550, 564, 595, 624, 638], "ζ = 1/2": [99, 106, 180, 230, 246, 352, 506, 535, 549, 598, 601, 677]}, "(0, 0, ζ)": {"ζ = 0": [0, 0, 0, 143, 143, 259, 511, 511, 619, 619, 646, 677], "ζ = 3/8*": [17, 17, 53, 140, 140, 255, 514, 514, 615, 615, 647, 676], "ζ = 3/4*": [33, 33, 104, 129, 129, 242, 523, 523, 604, 604, 650, 675], "ζ = 9/8*": [47, 47, 117, 117, 149, 220, 536, 536, 590, 590, 653, 674], "ζ = 3/2": [53, 53, 110, 110, 186, 192, 543, 543, 582, 582, 655, 673]}}, "density_of_states": {"bin_width_cm-1": 40, "percent_of_modes": [0, 2, 15, 5, 8, 9, 5, 2, 3, 0, 0, 1, 6, 11, 14, 8, 10]}, "mean_frequency_cm-1": 380, "mean_frequency_by_element_cm-1": {"Pd": 145, "Rh": 267, "O": 554}, "debye_temperature_of_the_mean_frequency_K": 729, "widest_gap_cm-1": 113, "branch_groups": [{"branches": 6, "range_cm-1": [0, 352], "kinetic_energy_percent": {"Pd": 49, "Rh": 44}}, {"branches": 6, "range_cm-1": [465, 677], "kinetic_energy_percent": {"O": 93}}], "zero_point_energy_meV_per_atom": 70.7, "vibrational_free_energy_meV_per_atom": {"50 K": 70, "100 K": 69, "200 K": 59, "298 K": 43, "600 K": -42, "1000 K": -209}, "vibrational_entropy_J_per_K_mol_atoms": {"50 K": 1.5, "100 K": 5.2, "200 K": 12.7, "298 K": 19.2, "600 K": 33.9, "1000 K": 45.9}, "isochoric_heat_capacity_J_per_K_mol_atoms": {"50 K": 3.3, "100 K": 7.8, "200 K": 14.2, "298 K": 18.3, "600 K": 22.9, "1000 K": 24.2}, "isochoric_specific_heat_at_298_K_J_per_g_K": 0.304, "mean_on_site_force_constant_N_per_m": {"Pd": 187, "Rh": 534, "O": 302}, "rms_displacement_along_one_axis_at_298_K_Å": {"Pd": 0.077, "Rh": 0.054, "O": 0.067}, "rms_displacement_along_one_axis_at_0_K_Å": {"Pd": 0.037, "Rh": 0.028, "O": 0.047}, "rms_displacement_by_axis_at_298_K_Å": {"Pd": {"c": 0.057, "perpendicular to c": 0.085}, "Rh": {"c": 0.055, "perpendicular to c": 0.054}, "O": {"c": 0.062, "perpendicular to c": 0.069}}}, "measured": ["Measured: highest zone-centre phonon 664 cm⁻¹ (delafossite, A1g, highest of Raman-active modes only, Raman scattering)."], "ground_state": {"method": "r²SCAN", "program": "dft", "energy_above_hull_meV_per_atom": 0, "magnetic_order": "none"}, "notes_on_the_results": {"notes": ["The zone's boundary is listed only where a wave doubles the cell. The softest mode there has 79% of its kinetic energy on Rh and 21% on O, and moves the atoms mostly perpendicular to c.", "It's calculated as a metal, without LO–TO splitting, so if the real crystal has a gap, the top of each band of modes may be too low."]}, "run_times": {"this_property": ["r²SCAN single point (4 atoms, 3,200 k-points): 15 s on 4 vCPUs (AMD EPYC).", "r²SCAN single point, 33 runs: from 15 s (4 atoms, 3,200 k-points) to 73 s (16 atoms, 800 k-points) on 16 vCPUs (AMD EPYC), summing to 23 min.", "phonopy, phonon spectrum and thermal properties from given force constants (4 atoms): 1 s on 4 vCPUs (Intel Xeon).", "phonopy, phonon density of states from given force constants (4 atoms): 2 s on 4 vCPUs (AMD EPYC).", "phonopy, phonon dispersion from given force constants (4 atoms): 1 s on 4 vCPUs (Intel Xeon).", "Together these used 6.1 vCPU-hours."]}}